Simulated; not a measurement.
{"formula": "Ac2Zr2O7", "space_group": "Fd-3m", "property": "electric field gradients and quadrupole couplings", "method": {"name": "r²SCAN", "program": "dft", "known_error": "In our tests on 74 crystals, 83 quadrupole couplings of various elements lay typically 10% from the measured ones, and within 25% four times in five, though small ones can be far off."}, "notes": ["The gradients are for atoms at rest. Vzz is the tensor's principal value of largest size. A coupling is the size of eQVzz/h, for the isotope's tabulated quadrupole moment Q (Stone, IAEA, INDC(NDS)-0833, 2021). A site's number counts its element's sites in the structure's order.", "We haven't compared a gradient at Ac with measurement, so the known error doesn't cover it.", "The values leave out spin–orbit coupling.", "The remaining notes are on the crystal's structure and ground state.", "The gap in r²SCAN is typically 20 to 30% too narrow, by our tests.", "With spin–orbit coupling a gap in r²SCAN is usually too narrow, so it needn't be nearer the real one than the gap without."], "structure": {"origin_choice": 2, "cell": {"a": 11.01}, "sites": [["Ac", "16c", 0, 0, 0], ["Zr", "16d", 0.5, 0.5, 0.5], ["O", "8a", 0.125, 0.125, 0.125], ["O", "48f", 0.4228, 0.125, 0.125]], "relaxed_in": "r²SCAN", "starting_structure": "a calculated one from the Alexandria database"}, "values": {"sites": {"Ac": {"Vzz_1e21_V_per_m2": -36.8, "asymmetry": 0.0}, "Zr": {"Vzz_1e21_V_per_m2": 8.32, "asymmetry": 0.0, "isotope": "91Zr", "quadrupole_coupling_size_MHz": 35.4, "highest_NQR_line_MHz": 10.6}, "O1": {"Vzz_1e21_V_per_m2": 0.0}, "O2": {"Vzz_1e21_V_per_m2": 1.26, "asymmetry": 0.68, "Vzz_axis": "along ⟨100⟩", "isotope": "17O", "quadrupole_coupling_size_MHz": 0.777, "highest_NQR_line_MHz": 0.217}}}, "ground_state": {"method": "r²SCAN", "program": "dft", "energy_above_hull_meV_per_atom": 0, "magnetic_order": "none"}, "notes_on_the_results": {"notes": ["By Löwdin's projections, O2's p orbital along the axis of Vzz holds 1.65 electrons, and the two across it 1.66 each on average. These counts move charge from anions to cations, so they compare only between sites with like neighbours, and to about 0.03 electron. In our tests an imbalance of under 0.2 electron followed the gradient poorly."]}, "run_times": {"this_property": ["r²SCAN single point with electric field gradients (22 atoms, 5×5×5 k-mesh): 23 s on 4 vCPUs (Intel Xeon).", "r²SCAN single point (22 atoms, 5×5×5 k-mesh): 31 s on 4 vCPUs (Intel Xeon).", "Together these used 3.6 vCPU-minutes."]}}